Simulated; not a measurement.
{"formula": "Fe3Al2Si4", "space_group": "Cmcm", "property": "Bader charges", "method": {"name": "r²SCAN, with Bader's analysis of the density", "program": "our DFT code", "known_error": "In our tests on over 100 crystals, our DFT code's and VASP's mean charges of an element differed by 0.01 e in the median, and by about 0.3 e at most, in perchlorates, where our DFT code's match a calculation with all the electrons."}, "notes": ["Sites are numbered by element in the order of the structure's list, and are given only where an element's atoms differ by 0.05 e or more.", "A Bader charge is not an oxidation state: in a salt it's usually smaller, and in an alloy it also counts how the atoms share the space.", "Our own script averages the atoms' charges, and gives any maximum of the density on a bond between two like atoms of a non-metal or metalloid to those atoms.", "Electrons between the atoms, as in an electride, count as an atom's unless the density has a maximum there.", "The remaining notes are on the crystal's structure and ground state.", "r²SCAN puts the magnetic metals Cr, Fe and Co too low in energy beside many of their compounds, so one that has been made can seem unstable, most of all where that element is among its competing phases."], "values": {"mean_charges_e": {"Fe": -1.11, "Al": 1.99, "Si": -0.16}, "charges_of_unlike_sites_e": {"Fe1": -1.43, "Fe2": -0.95, "Si1": 0.17, "Si2": -0.6, "Si3": -0.11}, "mean_basin_volumes_Å3": {"Fe": 14.3, "Al": 5.8, "Si": 13.8}}, "structure": {"cell": {"a": 3.626, "b": 12.121, "c": 9.977}, "sites": [["Fe", "4c", 0, 0.1471, 0.25], ["Fe", "8f", 0, 0.35, 0.1258], ["Al", "8f", 0, 0.4425, 0.6097], ["Si", "4c", 0, 0.7585, 0.25], ["Si", "4c", 0, 0.9539, 0.25], ["Si", "8f", 0, 0.1809, 0.0134]], "relaxed_in": "r²SCAN", "starting_structure": "a measured one from the Crystallography Open Database"}, "ground_state": {"method": "r²SCAN", "program": "our DFT code", "energy_above_hull_meV_per_atom": 26, "magnetic_order": "none"}, "run_times": {"this_property": ["Our DFT code, r²SCAN single point with Bader charges (18 atoms, 432 k-points): 14 s on 16 vCPUs (AMD EPYC)."]}}